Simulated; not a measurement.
{"formula": "Fe4SnSb12", "space_group": "Im-3", "property": "Mössbauer parameters", "of": {"nucleus": "121Sb"}, "method": {"name": "r²SCAN", "program": "dft", "known_error": "In our tests its isomer shifts missed 16 measured ones by 0.5 mm/s on average, and its quadrupole couplings missed 83 measured ones of various elements, three of them Sb's, by 10% in the median."}, "notes": ["The parameters are for atoms at rest. Velocities are for the γ ray of 37.13 keV. The coupling is eQVzz, for the ground level's tabulated quadrupole moment Q of −543 mb (Stone, IAEA, INDC(NDS)-0833, 2021).", "The hyperfine field rests on the calculated magnetic order, leaves out its orbital and dipolar parts, and isn't given as a value. At Sb in Pd₂MnSb it was 15% too large (Phys. Rev. C 13, OSTI 7362589).", "The isomer shift is against InSb, from the density at the nucleus by a straight line that is fitted to the measured shifts of 16 sites. In our tests that line put InSb itself at +0.47 mm/s, and not at zero. How well it ranks similar crystals hasn't been tested.", "Spin–orbit coupling is left out, which can move the gradients at and beside Sn and Sb. In our tests it moved some heavy elements' by next to nothing, and Bi's in Bi₂Se₃ by over half.", "The gradients are those of the magnetic state, whose order, uneven filling of the orbitals or slight distortion can give a site a gradient or an asymmetry that the structure's symmetry forbids.", "The remaining notes are on the crystal's structure and ground state.", "r²SCAN puts the magnetic metals Cr, Fe and Co too low in energy beside many of their compounds, so one that has been made can seem unstable, most of all where that element is among its competing phases.", "r²SCAN can give a metal moments that are too large, or that the real one lacks, and can choose the wrong order."], "structure": {"cell": {"a": 9.247}, "sites": [["Fe", "8c", 0.25, 0.25, 0.25], ["Sn", "2a", 0, 0, 0], ["Sb", "24g", 0, 0.1578, 0.3361]], "relaxed_in": "r²SCAN", "starting_structure": "a calculated one from the Alexandria database"}, "values": {"sites": {"Sb": {"isomer_shift_mm_per_s": -0.97, "quadrupole_coupling_mm_per_s": 8.66, "Vzz_1e21_V_per_m2": -19.7, "asymmetry": 0.67, "Vzz_axis": "along ⟨100⟩", "contact_hyperfine_field_T": null}}}, "ground_state": {"method": "r²SCAN", "program": "dft", "energy_above_hull_meV_per_atom": 87, "magnetic_order": "antiferromagnetic"}, "notes_on_the_results": {"notes": ["At Sb the calculation gives a contact hyperfine field of zero.", "By Löwdin's projections, Sb's valence shell holds 1.73 s and 3.34 p electrons, of which the p orbital along the axis of Vzz holds 1.24 electrons, and the two across it 1.05 each on average. These counts move charge from anions to cations, so they compare only between sites with like neighbours, and to about 0.03 electron. In our tests an imbalance of under 0.2 electron followed the gradient poorly. In a few test crystals an s electron was worth about −19 mm/s of shift, and a p electron +1."]}, "run_times": {"this_property": ["r²SCAN single point with electric field gradients, 2 runs (34 atoms, spin-polarised): 51 s (5×5×5 k-mesh) and 67 s (128 k-points) on 16 vCPUs (AMD EPYC).", "r²SCAN single point (34 atoms, 108 k-points, spin-polarised): 51 s on 16 vCPUs (AMD EPYC).", "Together these used 45 vCPU-minutes."]}}